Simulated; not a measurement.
{"property": "capture of carriers at a defect's level", "host": "α-quartz SiO₂", "formula": "SiO2", "space_group": "P3_221", "defect": "Al on a site of Si next to Zr on a site of Si", "symbol": "Al_Si–Zr_Si", "level": "(0/-1)", "series": ["Capture at the levels of Al_Si–Zr_Si in α-quartz SiO₂", "Capture at the (0/-1) level of Al_Si in α-quartz SiO₂, alone and with a neighbouring defect", "Capture at the (0/-1) level of Zr_Si in α-quartz SiO₂, alone and with a neighbouring defect"], "method": "Every value is calculated by DFT, and not measured, in our plane-wave PAW DFT code. Each is under its method's name: the screened hybrid HSE06; DD-r²SCAN, which is r²SCAN with a share of 1/ε∞ = 0.417 of unscreened exact exchange; the middle-range hybrid HISS; or plain r²SCAN, whose gap is too narrow. The cell has 144 sites, on r²SCAN's lattice, with one mean-value k-point and smooth cutoffs centred on 510 eV (HSE06 and HISS) and 540 eV (DD-r²SCAN and r²SCAN). Each charge's start came from a search of many sites, shapes and spins in r²SCAN and HSE06, on an earlier build. HSE06 relaxed those starts. To find two states that a downhill path joins, one charge's structure is then given the other charge and relaxed. Each method relaxed both states at those spins, and followed each along the line through the minima, with closed shells kept unpolarised. Lower electronic states were searched for at both minima's structures, and not at the other points. The points take a looser SCF tolerance than the default, which moved a test's energy by under 0.2 meV. Where the carrier leaves its orbital on the defect, the difference of the two curves is extended as a straight line. Levels have Kumagai and Oba's correction (Phys. Rev. B 89, 195205), and count from that method's own band edges. The ions beyond the cell are added, as a second vibration that a point charge displaces, to the relaxation energies, Huang–Rhys factors, light, barriers and cross-sections. Cross-sections follow Alkauskas, Yan and Van de Walle (Phys. Rev. B 90, 075202), on each method's anharmonic curves. All take HSE06's electron–phonon coupling with the bands within 26 meV of the edge, uncorrected for the cell's charge, and a point charge's Sommerfeld factor at HSE06's harmonic mean mass. That analysis is by our own code. There is no spin–orbit coupling, dispersion term, vibrational entropy or narrowing of the gap by vibrations.", "lab_check": {"result": "This kind missed most of the marks that were set before it was compared with measurements. Only its levels passed. The figures are HSE06's, mostly for Si, Ge and GaN, and no gate oxide or silicon nitride was checked.", "levels": "Passed in HSE06 and DD-r²SCAN, and missed in the other two. 55 of 57 were found, and missed by 0.13 eV on average (10% of the gap), and by up to 0.67. DD-r²SCAN's missed by 0.13, HISS's by 0.18 and r²SCAN's by 0.28. Differences within a host missed by 0.14 eV, which is 90% of their mean size, though those over 0.2 eV had the right sign in 93% of pairs. The only three in oxides (Ga₂O₃ and ZnO) were all about 0.4 eV too shallow (34 to 71% of their depth). HSE06's gaps of GaN and AlN are 8% too narrow, and the other hybrids' 5 to 16% too wide. Oxides' gaps may be further off.", "relaxation_energies": "Missed. 20 were too large by 0.17 eV on average (53% of the measured mean), as an offset and not a factor, and the other hybrids' were larger still. In GaN about 0.07 eV of that comes from how the measured ones are defined. Changes within a host were good to 28%, and those over 0.1 eV had the right sign in 96% of pairs. Ten phonon energies were 37% too low, largely as they leave out the ions beyond the cell.", "light": "Missed. All 16 energies were too low, by 0.45 eV on average (17%; DD-r²SCAN's missed by 12% and HISS's by 11%) and by up to 1.3 in ZnO, though changes over 0.2 eV within a host all had the right sign. Ten widths in GaN were within 11% on average, but their order was unreliable.", "cross_sections": "Missed badly. 30 of 44 got a value. The 16 that release under three times their relaxation energy were off by a median factor of 10, and by up to 10⁵. The other 14 were off by a median factor of about 6,000, and by up to 10¹⁰ or more, nearly all too low, as were all 7 at attractive centres.", "barriers": "Missed. The cross-sections' own had a value for only 11, which missed by 0.02 eV on average, or as much as their size. Of the 16 classical barriers on the curves, 8 were under 0.1 eV, and the rest were 0.12 to 2.3 eV. So a high barrier or a small cross-section here doesn't show that the real capture is slow."}, "known_error": "A random sample, of 69 levels of 25 defects, was repeated in HSE06 in a cell about twice as large, at one k-point. In gaps over 2 eV the levels moved by 0.3% of the gap on average, the relaxation energies by 1.5% of their mean and the barriers by 5% of theirs. In narrower gaps those were 1.3%, 7% and 27%, the last mostly in a few cases. Cross-sections typically moved under twofold, but at worst by over 10⁵ (in Ge). By the later, fuller set of those repeats, about one in nine distances between the minima, and one in seven Huang–Rhys factors, moved by 10% or more. Searching 26 crossings in all coordinates changed their barriers by about 20% of their mean, and lowered 5 by over 0.1 eV. In a small cell, VASP's HSE06 repeated 172 sums of the two relaxation energies to 0.3% of their mean in the wider gaps, and to 0.5% in the narrower. In one more it ended in another electronic state, and was 55% higher. A barrier that rests on an extended curve is rough. Searching 61 defects again, with three times the random moves, found a lower state at 7 of their 183 stable charges (4%).", "definitions": "Q is the mass-weighted distance along the straight line from the higher charge's minimum (x = 0) to the lower's (x = 1). A charge's relaxation energy is its energy at the other's structure above its own minimum. Its phonon energy is from the cell's curvature along Q about that minimum, and its Huang–Rhys factor counts the phonons in its relaxation. A barrier on the curves is the least classical energy at which the two states meet, with the carrier at its band's edge. Tunnelling or a crossing off the line can make a real activation energy far lower, and a repulsive centre's field adds to it. Marcus's is (released − λ)²/4λ, for the mean relaxation energy λ, where the two are within twofold. A capture is inverted if it releases more than the final charge's relaxation energy. Light's energies are vertical ones, between the level and that band's edge. They're given where they lie in the gap and both charges keep the carrier on the defect, and don't show that it glows. A width is at half height, for a Gaussian. It takes one vibration along the line for all those in the cell, and so is narrower than they would give wherever soft and stiff ones both take part. A cross-section is for direct capture by many phonons alone, into one final structure, and is the coefficient over √(3kT/m), with the density-of-states mass. It leaves out capture through excited or hydrogen-like states, other vibrations, Auger capture and light, so a real one can be far larger. The carrier is taken to be in its band, though many oxides trap holes by themselves. A host's atom between the sites, with an empty site beside it, has sometimes just swung aside by about 1 Å, with its bonds whole. A small v is a vacancy.", "notes_with_values_in_HSE06_unless_they_name_another_method": ["Some of these results are doubtful; see the notes after them."], "band_gap_eV": {"HSE06": 7.82, "DD-r²SCAN": 10.58, "HISS": 8.97, "r²SCAN": 6.61}, "level_above_valence_band_eV": {"HSE06": 1.62, "DD-r²SCAN": 3.38, "HISS": 2.24, "r²SCAN": 0.95}, "distance_between_the_minima_u½Å": {"HSE06": 3.21, "DD-r²SCAN": 3.34, "HISS": 3.28, "r²SCAN": 2.72}, "longest_move_of_an_atom_Å": {"HSE06": 0.36, "DD-r²SCAN": 0.36, "HISS": 0.36, "r²SCAN": 0.32}, "part_of_each_relaxation_energy_from_ions_beyond_the_cell_eV": 0.33, "states": [{"charge": 0, "net_spin_μB": 1, "structure_in_HSE06": "One Al lies 0.49 Å from a 4-fold site of Si, with 4 O at 1.69 to 1.80 Å. One Zr lies 0.30 Å from a 4-fold site of Si, with 4 O at 1.90 to 2.03 Å. Those two atoms are 3.35 Å apart.", "relaxation_is_a_rough_one_from_an_extended_curve_in": "r²SCAN", "relaxation_energy_eV": {"HSE06": 1.04, "DD-r²SCAN": 1.59, "HISS": 1.46, "r²SCAN": 0.69}, "phonon_energy_meV": {"HSE06": 27, "DD-r²SCAN": 30, "HISS": 30, "r²SCAN": 24}, "Huang_Rhys_factor": {"HSE06": 29.0, "DD-r²SCAN": 45.0, "HISS": 41.0, "r²SCAN": 18.0}}, {"charge": -1, "net_spin_μB": 0, "structure_in_HSE06": "One Al lies 0.30 Å from a 4-fold site of Si, with 4 O at 1.72 to 1.73 Å. One Zr lies on a 4-fold site of Si, with 4 O at 1.86 to 1.96 Å. Those two atoms are 3.25 Å apart.", "relaxation_energy_eV": {"HSE06": 1.55, "DD-r²SCAN": 1.74, "HISS": 1.71, "r²SCAN": 1.21}, "phonon_energy_meV": {"HSE06": 32, "DD-r²SCAN": 35, "HISS": 35, "r²SCAN": 31}, "Huang_Rhys_factor": {"HSE06": 41.0, "DD-r²SCAN": 43.0, "HISS": 42.0, "r²SCAN": 31.0}}], "electron_capture": {"reaction": "Al_Si–Zr_Si(0) + e⁻ → Al_Si–Zr_Si(-1)", "centre": "neutral", "energy_released_eV": {"HSE06": 6.2, "DD-r²SCAN": 7.2, "HISS": 6.73, "r²SCAN": 5.66}, "barrier_rests_on_an_extended_curve_in": "HSE06 and r²SCAN", "barrier_on_the_curves_eV": {"DD-r²SCAN": "over 2.5", "HISS": "over 2.5"}, "Marcus's_barrier_eV": {"HSE06": "over 2.5", "DD-r²SCAN": "over 2.5", "HISS": "over 2.5", "r²SCAN": "over 2.5"}, "emitted_light_eV": {"HSE06": 4.65, "DD-r²SCAN": 5.46, "HISS": 5.02, "r²SCAN": 4.45}, "its_width_at_0_K_eV": {"HSE06": 0.69, "DD-r²SCAN": 0.68, "HISS": 0.68, "r²SCAN": 0.66}, "absorbed_light_that_frees_the_carrier_eV": {"HSE06": 7.24, "DD-r²SCAN": 8.79, "HISS": 8.19}, "doubts_on_the_cross_section": "In HSE06 the capture releases over three times its relaxation energy, where one vibration gives far too little, and other routes usually take over.", "direct_multiphonon_cross_section_at_300_K_cm²": {"HSE06": "under 1e-24", "DD-r²SCAN": "under 1e-24", "HISS": "under 1e-24", "r²SCAN": "under 1e-24"}, "in_HSE06": {"coupling_eV_per_u½Å": 0.036, "coupling_taken_at": "Al_Si–Zr_Si(-1)", "Sommerfeld_factor_at_300_K": 1.0}}, "hole_capture": {"reaction": "Al_Si–Zr_Si(-1) + h⁺ → Al_Si–Zr_Si(0)", "centre": "attractive", "energy_released_eV": {"HSE06": 1.62, "DD-r²SCAN": 3.38, "HISS": 2.24, "r²SCAN": 0.95}, "barrier_rests_on_an_extended_curve_in": "HSE06, DD-r²SCAN, HISS and r²SCAN", "barrier_on_the_curves_eV": {"r²SCAN": 0.03}, "Marcus's_barrier_eV": {"HSE06": 0.02, "DD-r²SCAN": 0.44, "HISS": 0.07, "r²SCAN": 0.0}, "emitted_light_eV": {"HSE06": 0.59, "DD-r²SCAN": 1.79, "HISS": 0.78}, "its_width_at_0_K_eV": {"DD-r²SCAN": 0.64, "HISS": 0.58}, "absorbed_light_that_frees_the_carrier_eV": {"HSE06": 3.17, "DD-r²SCAN": 5.12, "HISS": 3.95, "r²SCAN": 2.16}, "doubts_on_the_cross_section": "With the coupling at Al_Si–Zr_Si(-1) instead, HSE06 gives 1.6e-15 cm². A value over 1.0e-14 cm² passes what s-wave scattering allows at 300 K, so it only shows that the capture is very fast.", "direct_multiphonon_cross_section_at_300_K_cm²": {"HSE06": 2.6e-13, "DD-r²SCAN": 2.2e-17, "HISS": 1.1e-13, "r²SCAN": 1.3e-12}, "its_range_among_the_hybrids_in_decades": 4.1, "in_HSE06": {"coupling_eV_per_u½Å": 0.031, "coupling_taken_at": "Al_Si–Zr_Si(0)", "Sommerfeld_factor_at_300_K": 63.0, "coefficient_at_300_K_cm³_per_s": 1.5e-06, "cross_section_cm²": {"150 K": 4.3e-13, "450 K": 2.2e-13}, "its_activation_energy_near_300_K_eV": -0.01}}, "agreement_between_methods": {"the_level_lies": {"in the gap's lower half": "HSE06, DD-r²SCAN, HISS and r²SCAN"}, "the_lower_barrier_on_the_curves_is": {"the hole's": "HSE06, DD-r²SCAN, HISS and r²SCAN"}, "the_electron's_capture_is": {"inverted": "HSE06, DD-r²SCAN, HISS and r²SCAN"}, "the_hole's_capture_is": {"inverted": "HSE06, DD-r²SCAN, HISS and r²SCAN"}, "range_of_λ_among_the_hybrids_as_percent_of_its_mean": 25}, "atoms_in_HSE06": {"orbital_that_takes_the_carrier": "By Löwdin's projections at x = 0.5 and one k-point, which can make like atoms differ, it has 54% on O4 (mostly p) and 23% on O3 (mostly p), and 1% on the half of the atoms that is furthest from the defect.", "bonds_and_near_distances_that_change_most_Å_from_0_to_-1": ["O3–O4 2.40 → 2.78", "O4–Zr1 2.034 → 1.858", "O4–Al1 1.800 → 1.733", "O6–Zr1 1.909 → 1.956", "O5–Zr1 1.903 → 1.950", "O7–Zr1 1.914 → 1.954", "Si1–O3 1.609 → 1.570"], "columns": "atom | place at x = 0, in Å from the defect's middle | move to x = 1, in Å | moments at x = 0 and 1, in μB | Bader charges likewise", "nearest_atoms": ["Al1 | -0.39 1.34 0.93 | -0.03 -0.17 -0.09 | 0.01 0.00 | 2.58 2.58", "Zr1 | 0.39 -1.34 -0.93 | 0.04 0.00 -0.11 | 0.02 0.00 | 2.69 2.67", "O1 | -0.91 2.71 0.10 | -0.06 -0.05 0.10 | 0.02 0.00 | -1.67 -1.68", "O2 | 1.27 1.13 1.28 | -0.01 0.03 0.02 | 0.00 0.00 | -1.68 -1.68", "O3 | -1.33 0.51 2.12 | 0.01 0.07 0.07 | 0.22 0.00 | -1.50 -1.68", "O4 | -0.92 0.04 -0.19 | 0.25 0.01 -0.26 | 0.66 0.00 | -0.97 -1.42", "O5 | -0.55 -2.77 -1.76 | -0.14 0.01 -0.01 | 0.00 0.00 | -1.48 -1.52", "O6 | 1.58 -2.07 0.36 | 0.01 0.04 0.00 | 0.01 0.00 | -1.47 -1.52", "O7 | 1.51 -0.64 -2.31 | 0.11 -0.09 -0.16 | 0.00 0.00 | -1.48 -1.52", "Si1 | -2.85 0.66 2.62 | 0.03 0.06 0.01 | 0.01 0.00 | 3.34 3.34"]}, "curves_in_HSE06": {"columns": "x | Q in u½Å | the cell's energy in eV above its own minimum, of Al_Si–Zr_Si(0) | of Al_Si–Zr_Si(-1). Brackets mark a point that the curve leaves out, as one charge's electrons are changing their state there or before it, and a dash one that wasn't obtained.", "points": ["-1.58 | -5.09 | 2.630 | (8.347)", "-1.19 | -3.82 | 1.417 | 5.903", "-0.80 | -2.55 | 0.611 | 3.924", "-0.40 | -1.29 | 0.152 | 2.384", "0.00 | 0.00 | 0.000 | 1.213", "0.25 | 0.80 | 0.055 | 0.685", "0.50 | 1.61 | 0.211 | 0.306", "1.00 | 3.21 | 0.707 | 0.000", "1.34 | 4.30 | (1.084) | 0.144", "1.69 | 5.42 | (1.638) | 0.607", "2.04 | 6.55 | – | 1.406", "2.40 | 7.71 | – | 2.605"]}, "host_crystal": {"primitive_cell_Å": ["4.9192 0.0000 0.0000", "-2.4596 4.2602 0.0000", "0.0000 0.0000 5.4160"], "supercell_matrix": [[-2, 1, 0], [-2, -3, 0], [2, 1, 2]], "nearest_image_Å": 13, "means_over_directions_in_r²SCAN": {"optical_permittivity": 2.4, "static_permittivity": 4.5, "mean_longitudinal_optical_phonon_meV": 124}, "masses_of_one_band_and_valley_in_HSE06": {"electron": {"density_of_states": 0.49, "harmonic_mean": 0.49}, "hole": {"density_of_states": 4.2, "harmonic_mean": 3.0}}}, "notes_on_the_results": {"notes_with_values_in_HSE06_unless_they_name_another_method": ["In the search for starts this pair at -1 lay above its separated parts at every Fermi level, so there it isn't bound, and would last only while they can't move.", "A level that involves a strongly relaxed state can depend on the cell. "]}, "run_times": ["HSE06 relaxation and search for lower electronic states in our DFT code, 3 runs (144 atoms): 17 to 23 s each on one H100.", "HSE06 in our DFT code: both charges' relaxations, the points of both curves, and the searches for lower electronic states (144 atoms): 151 s on one H100.", "HSE06 relaxation of the perfect supercell, and band edges in the primitive cell, in our DFT code (144 atoms): 15 s on one H200.", "HSE06 electron–phonon couplings with the band edges in our DFT code (144 atoms): 116 s on one H100.", "DD-r²SCAN in our DFT code: both charges' relaxations, the points of both curves, and the searches for lower electronic states (144 atoms): 233 s on one H100.", "DD-r²SCAN relaxation of the perfect supercell, and band edges in the primitive cell, in our DFT code (144 atoms): 14 s on one H200.", "HISS in our DFT code: both charges' relaxations, the points of both curves, and the searches for lower electronic states (144 atoms): 195 s on one H100.", "HISS relaxation of the perfect supercell, and band edges in the primitive cell, in our DFT code (144 atoms): 24 s on one H200.", "r²SCAN in our DFT code: both charges' relaxations, the points of both curves, and the searches for lower electronic states (144 atoms): 561 s on 32 vCPUs (Intel Xeon 6975P-C).", "r²SCAN relaxation of the perfect supercell, and band edges in the primitive cell, in our DFT code (144 atoms): 10 s on 32 vCPUs (AMD EPYC)."]}